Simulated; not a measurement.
{"material": "amorphous P₂Zr₂O₉ on GaN", "family": "amorphous insulators on GaN and silicon carbide", "design": {"channel": "GaN", "host": "Zr", "guest": "P", "share": 0.5, "nitrogen": 0}, "what": "one periodic stack of amorphous P₂Zr₂O₉ and GaN(0001), with two interfaces", "formula": "Ga120Zr16H18N120O81P16", "method": "Quenched from the melt with the learned potential PET-MAD, and partly relaxed in r²SCAN with the channel's inner planes held. The barriers use this stack's line-up, HSE06 edges for the channel, and dielectric-dependent PBE0 edges for the vibrating glass. The channel is two mirrored halves, whose backs are capped with hydrogen and face each other across a gap.", "check_against_measurements": {"summary": "Barriers for holes were compared with 18 photoemission values from three groups, mostly of simple oxides on GaN. A change of insulator within one group's values was 0.63 eV off, against 1.03 eV for predicting no change, but among the metal oxides alone it was hardly better than predicting no change. Barriers for electrons failed the same check (1.6 eV off, no better than no change), and oxynitrides, the interface's own dipole and the other properties are unchecked.", "properties": {"barrier for holes": {"bar": "missed, with an error in a change of 0.63 eV, where 0.5 was allowed and predicting no change gives 1.03", "least_change_taken_as_resolved": "0.65 eV"}}, "failed": {"barrier for electrons": "an error in a change of 1.63 eV, against a bar of 0.50 and 1.60 for predicting no change"}}, "known_limit": "Against 12 measured cases on GaN and SiC, ten of this method's conduction edges were within about 0.8 eV, as often high as low. MgO's was about 3 eV too low, and that of an oxide of Al and Ti 1.5 eV too high. So a change in the barrier for electrons between insulators was no better than predicting none.", "caveats": ["By our own rule, a cell is partly crystallised if its cations' strongest Bragg peak is over half a perfect crystal's. Glassy ones have 0.15 to 0.4 of it, and some lie between.", "The hybrid's gaps of these glasses can miss those of real films by about 2 eV either way. Silica's is 9.9 eV against a measured 8.9 (Afanas'ev and Stesmans, 2000), and MgO's barriers on GaN are 2.3 eV for holes and 0.1 for electrons, against a measured 1.2 and 2.8 (Supardan and colleagues, 2019)."], "against_photoemission": "This very pair wasn't compared. In the check's ZrO₂ on GaN, the insulator's conduction edge over the channel's valence edge is 0.32 eV below one group's measured value, and the barrier for holes is 0.75 eV above one group's measured value. This design may miss by another amount.", "quench_ps": 13.8, "partly_crystallised": false, "strongest_bragg_peak_of_the_cations": 0.344, "barriers_ev": {"electrons": 2.899, "holes": 1.562}, "r2scan_gap_at_one_k_point_ev": 2.283, "largest_force_left_ev_angstrom": 0.117, "structure_from_learned_potential": {"lattice_angstrom": [[9.567, 5.524, 0.0], [-9.567, 5.524, 0.0], [0.0, 0.0, 45.022]], "sites_fractional": [["Ga", 0.0043, 0.5057, 0.6237], ["Ga", 0.1626, 0.8312, 0.6284], ["Ga", 0.9902, 0.0058, 0.6283], ["Ga", 0.1745, 0.3391, 0.6229], ["Ga", 0.3278, 0.6621, 0.6182], ["Ga", 0.3321, 0.1656, 0.6219], ["Ga", 0.5003, 0.501, 0.6183], ["Ga", 0.6599, 0.8335, 0.6216], ["Ga", 0.4992, 0.0018, 0.6197], ["Ga", 0.6637, 0.3344, 0.6214], ["Ga", 0.8279, 0.6672, 0.6245], ["Ga", 0.8332, 0.1736, 0.6238], ["N", 0.1622, 0.6733, 0.6083], ["N", 0.3262, 0.9946, 0.6097], ["N", 0.1616, 0.163, 0.6103], ["N", 0.3343, 0.4981, 0.6055], ["N", 0.494, 0.8312, 0.607], ["N", 0.4969, 0.3309, 0.6073], ["N", 0.6672, 0.6709, 0.6081], ["N", 0.8279, 0.0031, 0.6097], ["N", 0.6676, 0.1701, 0.6076], ["N", 0.8346, 0.5046, 0.6094], ["N", 0.9981, 0.8388, 0.6135], ["N", 0.0053, 0.3381, 0.61], ["Ga", 0.1648, 0.6682, 0.5654], ["Ga", 0.331, 0.9979, 0.5659], ["Ga", 0.1651, 0.1655, 0.5664], ["Ga", 0.3327, 0.4988, 0.5636], ["Ga", 0.4997, 0.8329, 0.5643], ["Ga", 0.4995, 0.3321, 0.5645], ["Ga", 0.6678, 0.6678, 0.5649], ["Ga", 0.8337, 0.001, 0.5661], ["Ga", 0.6678, 0.1675, 0.5649], ["Ga", 0.8341, 0.5013, 0.5659], ["Ga", 0.0007, 0.8349, 0.5678], ["Ga", 0.0011, 0.3344, 0.5661], ["N", 0.0, 0.5, 0.5513], ["N", 0.1667, 0.8333, 0.5513], ["N", 0.0, 0.0, 0.5513], ["N", 0.1667, 0.3333, 0.5513], ["N", 0.3333, 0.6667, 0.5513], ["N", 0.3333, 0.1667, 0.5513], ["N", 0.5, 0.5, 0.5513], ["N", 0.6667, 0.8333, 0.5513], ["N", 0.5, 0.0, 0.5513], ["N", 0.6667, 0.3333, 0.5513], ["N", 0.8333, 0.6667, 0.5513], ["N", 0.8333, 0.1667, 0.5513], ["Ga", 0.0, 0.5, 0.5078], ["Ga", 0.1667, 0.8333, 0.5078], ["Ga", 0.0, 0.0, 0.5078], ["Ga", 0.1667, 0.3333, 0.5078], ["Ga", 0.3333, 0.6667, 0.5078], ["Ga", 0.3333, 0.1667, 0.5078], ["Ga", 0.5, 0.5, 0.5078], ["Ga", 0.6667, 0.8333, 0.5078], ["Ga", 0.5, 0.0, 0.5078], ["Ga", 0.6667, 0.3333, 0.5078], ["Ga", 0.8333, 0.6667, 0.5078], ["Ga", 0.8333, 0.1667, 0.5078], ["N", 0.1667, 0.6667, 0.4936], ["N", 0.3333, 1.0, 0.4936], ["N", 0.1667, 0.1667, 0.4936], ["N", 0.3333, 0.5, 0.4936], ["N", 0.5, 0.8333, 0.4936], ["N", 0.5, 0.3333, 0.4936], ["N", 0.6667, 0.6667, 0.4936], ["N", 0.8333, 1.0, 0.4936], ["N", 0.6667, 0.1667, 0.4936], ["N", 0.8333, 0.5, 0.4936], ["N", 0.0, 0.8333, 0.4936], ["N", 1.0, 0.3333, 0.4936], ["Ga", 0.1667, 0.6667, 0.4501], ["Ga", 0.3333, 1.0, 0.4501], ["Ga", 0.1667, 0.1667, 0.4501], ["Ga", 0.3333, 0.5, 0.4501], ["Ga", 0.5, 0.8333, 0.4501], ["Ga", 0.5, 0.3333, 0.4501], ["Ga", 0.6667, 0.6667, 0.4501], ["Ga", 0.8333, 1.0, 0.4501], ["Ga", 0.6667, 0.1667, 0.4501], ["Ga", 0.8333, 0.5, 0.4501], ["Ga", 0.0, 0.8333, 0.4501], ["Ga", 1.0, 0.3333, 0.4501], ["N", 0.0, 0.5, 0.4359], ["N", 0.1667, 0.8333, 0.4359], ["N", 0.0, 0.0, 0.4359], ["N", 0.1667, 0.3333, 0.4359], ["N", 0.3333, 0.6667, 0.4359], ["N", 0.3333, 0.1667, 0.4359], ["N", 0.5, 0.5, 0.4359], ["N", 0.6667, 0.8333, 0.4359], ["N", 0.5, 0.0, 0.4359], ["N", 0.6667, 0.3333, 0.4359], ["N", 0.8333, 0.6667, 0.4359], ["N", 0.8333, 0.1667, 0.4359], ["Ga", 0.0, 0.5, 0.3925], ["Ga", 0.1667, 0.8333, 0.3925], ["Ga", 0.0, 0.0, 0.3925], ["Ga", 0.1667, 0.3333, 0.3925], ["Ga", 0.3333, 0.6667, 0.3925], ["Ga", 0.3333, 0.1667, 0.3925], ["Ga", 0.5, 0.5, 0.3925], ["Ga", 0.6667, 0.8333, 0.3925], ["Ga", 0.5, 0.0, 0.3925], ["Ga", 0.6667, 0.3333, 0.3925], ["Ga", 0.8333, 0.6667, 0.3925], ["Ga", 0.8333, 0.1667, 0.3925], ["N", 0.1667, 0.6667, 0.3782], ["N", 0.3333, 1.0, 0.3782], ["N", 0.1667, 0.1667, 0.3782], ["N", 0.3333, 0.5, 0.3782], ["N", 0.5, 0.8333, 0.3782], ["N", 0.5, 0.3333, 0.3782], ["N", 0.6667, 0.6667, 0.3782], ["N", 0.8333, 1.0, 0.3782], ["N", 0.6667, 0.1667, 0.3782], ["N", 0.8333, 0.5, 0.3782], ["N", 0.0, 0.8333, 0.3782], ["N", 1.0, 0.3333, 0.3782], ["H", 0.3333, 1.0, 0.3556], ["H", 0.1667, 0.1667, 0.3556], ["H", 0.3333, 0.5, 0.3556], ["H", 0.5, 0.8333, 0.3556], ["H", 0.6667, 0.6667, 0.3556], ["H", 0.6667, 0.1667, 0.3556], ["H", 0.8333, 0.5, 0.3556], ["H", 0.0, 0.8333, 0.3556], ["H", 1.0, 0.3333, 0.3556], ["Ga", 0.9967, 0.4948, 0.9988], ["Ga", 0.1727, 0.8368, 0.0004], ["Ga", 0.0053, 0.0017, 0.004], ["Ga", 0.1689, 0.3277, 0.9996], ["Ga", 0.3396, 0.6714, 0.9978], ["Ga", 0.3373, 0.1681, 0.0043], ["Ga", 0.5028, 0.506, 0.9987], ["Ga", 0.6749, 0.8408, 0.9991], ["Ga", 0.5056, 0.0036, 0.0017], ["Ga", 0.6706, 0.3378, 0.0013], ["Ga", 0.8426, 0.6714, 0.9995], ["Ga", 0.8378, 0.1669, 0.0035], ["N", 0.1675, 0.6634, 0.0119], ["N", 0.3384, 0.0008, 0.0159], ["N", 0.1711, 0.1691, 0.0174], ["N", 0.3321, 0.5017, 0.0128], ["N", 0.5038, 0.834, 0.0141], ["N", 0.5046, 0.3404, 0.014], ["N", 0.6747, 0.6714, 0.013], ["N", 0.8376, 0.9994, 0.0162], ["N", 0.6688, 0.1705, 0.0151], ["N", 0.8377, 0.5038, 0.0146], ["N", 0.0068, 0.8337, 0.0152], ["N", 0.0068, 0.336, 0.0143], ["Ga", 0.1669, 0.6656, 0.0565], ["Ga", 0.3336, 0.9994, 0.0585], ["Ga", 0.1669, 0.1676, 0.0593], ["Ga", 0.3328, 0.5002, 0.0567], ["Ga", 0.5004, 0.8327, 0.0574], ["Ga", 0.5012, 0.3354, 0.0577], ["Ga", 0.6682, 0.6676, 0.0568], ["Ga", 0.8332, 0.999, 0.0587], ["Ga", 0.6664, 0.1671, 0.0583], ["Ga", 0.8346, 0.5011, 0.0577], ["Ga", 0.0008, 0.8327, 0.0581], ["Ga", 0.0021, 0.3346, 0.0576], ["N", 0.0, 0.5, 0.0719], ["N", 0.1667, 0.8333, 0.0719], ["N", 0.0, 0.0, 0.0719], ["N", 0.1667, 0.3333, 0.0719], ["N", 0.3333, 0.6667, 0.0719], ["N", 0.3333, 0.1667, 0.0719], ["N", 0.5, 0.5, 0.0719], ["N", 0.6667, 0.8333, 0.0719], ["N", 0.5, 0.0, 0.0719], ["N", 0.6667, 0.3333, 0.0719], ["N", 0.8333, 0.6667, 0.0719], ["N", 0.8333, 0.1667, 0.0719], ["Ga", 0.0, 0.5, 0.1154], ["Ga", 0.1667, 0.8333, 0.1154], ["Ga", 0.0, 0.0, 0.1154], ["Ga", 0.1667, 0.3333, 0.1154], ["Ga", 0.3333, 0.6667, 0.1154], ["Ga", 0.3333, 0.1667, 0.1154], ["Ga", 0.5, 0.5, 0.1154], ["Ga", 0.6667, 0.8333, 0.1154], ["Ga", 0.5, 0.0, 0.1154], ["Ga", 0.6667, 0.3333, 0.1154], ["Ga", 0.8333, 0.6667, 0.1154], ["Ga", 0.8333, 0.1667, 0.1154], ["N", 0.1667, 0.6667, 0.1296], ["N", 0.3333, 1.0, 0.1296], ["N", 0.1667, 0.1667, 0.1296], ["N", 0.3333, 0.5, 0.1296], ["N", 0.5, 0.8333, 0.1296], ["N", 0.5, 0.3333, 0.1296], ["N", 0.6667, 0.6667, 0.1296], ["N", 0.8333, 1.0, 0.1296], ["N", 0.6667, 0.1667, 0.1296], ["N", 0.8333, 0.5, 0.1296], ["N", 0.0, 0.8333, 0.1296], ["N", 1.0, 0.3333, 0.1296], ["Ga", 0.1667, 0.6667, 0.1731], ["Ga", 0.3333, 1.0, 0.1731], ["Ga", 0.1667, 0.1667, 0.1731], ["Ga", 0.3333, 0.5, 0.1731], ["Ga", 0.5, 0.8333, 0.1731], ["Ga", 0.5, 0.3333, 0.1731], ["Ga", 0.6667, 0.6667, 0.1731], ["Ga", 0.8333, 1.0, 0.1731], ["Ga", 0.6667, 0.1667, 0.1731], ["Ga", 0.8333, 0.5, 0.1731], ["Ga", 0.0, 0.8333, 0.1731], ["Ga", 1.0, 0.3333, 0.1731], ["N", 0.0, 0.5, 0.1873], ["N", 0.1667, 0.8333, 0.1873], ["N", 0.0, 0.0, 0.1873], ["N", 0.1667, 0.3333, 0.1873], ["N", 0.3333, 0.6667, 0.1873], ["N", 0.3333, 0.1667, 0.1873], ["N", 0.5, 0.5, 0.1873], ["N", 0.6667, 0.8333, 0.1873], ["N", 0.5, 0.0, 0.1873], ["N", 0.6667, 0.3333, 0.1873], ["N", 0.8333, 0.6667, 0.1873], ["N", 0.8333, 0.1667, 0.1873], ["Ga", 0.0, 0.5, 0.2307], ["Ga", 0.1667, 0.8333, 0.2307], ["Ga", 0.0, 0.0, 0.2307], ["Ga", 0.1667, 0.3333, 0.2307], ["Ga", 0.3333, 0.6667, 0.2307], ["Ga", 0.3333, 0.1667, 0.2307], ["Ga", 0.5, 0.5, 0.2307], ["Ga", 0.6667, 0.8333, 0.2307], ["Ga", 0.5, 0.0, 0.2307], ["Ga", 0.6667, 0.3333, 0.2307], ["Ga", 0.8333, 0.6667, 0.2307], ["Ga", 0.8333, 0.1667, 0.2307], ["N", 0.1667, 0.6667, 0.245], ["N", 0.3333, 1.0, 0.245], ["N", 0.1667, 0.1667, 0.245], ["N", 0.3333, 0.5, 0.245], ["N", 0.5, 0.8333, 0.245], ["N", 0.5, 0.3333, 0.245], ["N", 0.6667, 0.6667, 0.245], ["N", 0.8333, 1.0, 0.245], ["N", 0.6667, 0.1667, 0.245], ["N", 0.8333, 0.5, 0.245], ["N", 0.0, 0.8333, 0.245], ["N", 1.0, 0.3333, 0.245], ["H", 0.3333, 1.0, 0.2676], ["H", 0.1667, 0.1667, 0.2676], ["H", 0.3333, 0.5, 0.2676], ["H", 0.5, 0.8333, 0.2676], ["H", 0.6667, 0.6667, 0.2676], ["H", 0.6667, 0.1667, 0.2676], ["H", 0.8333, 0.5, 0.2676], ["H", 0.0, 0.8333, 0.2676], ["H", 1.0, 0.3333, 0.2676], ["O", 0.797, 0.2514, 0.7176], ["O", 0.7036, 0.4904, 0.796], ["O", 0.776, 0.0601, 0.7505], ["O", 0.2608, 0.5818, 0.6539], ["O", 0.9098, 0.6982, 0.96], ["O", 0.7382, 0.6852, 0.9227], ["Zr", 0.8214, 0.3888, 0.6872], ["P", 0.8124, 0.3961, 0.9401], ["O", 0.0028, 0.5181, 0.6656], ["Zr", 0.8743, 0.107, 0.6968], ["O", 0.7823, 0.6632, 0.6645], ["O", 0.1701, 0.2739, 0.9596], ["P", 0.6321, 0.1254, 0.8304], ["O", 0.9925, 0.0308, 0.7835], ["O", 0.3697, 0.7306, 0.9544], ["O", 0.1502, 0.5151, 0.8245], ["O", 0.6828, 0.0559, 0.8536], ["P", 0.4593, 0.4594, 0.8805], ["O", 0.8255, 0.8622, 0.8654], ["Zr", 0.9653, 0.8091, 0.8568], ["O", 0.4919, 0.4911, 0.659], ["O", 0.6192, 0.6745, 0.8291], ["O", 0.2472, 0.7664, 0.7824], ["P", 0.6001, 0.7474, 0.8018], ["O", 0.6169, 0.7005, 0.7713], ["Zr", 0.2949, 0.198, 0.8306], ["O", 0.2227, 0.8442, 0.9606], ["O", 0.8302, 0.1516, 0.9646], ["O", 0.8517, 0.2165, 0.6643], ["O", 0.693, 0.1361, 0.799], ["P", 0.5484, 0.8988, 0.6784], ["O", 0.496, 0.5563, 0.9608], ["O", 0.0455, 0.0109, 0.9644], ["O", 0.6809, 0.8677, 0.9587], ["O", 0.3574, 0.8909, 0.9136], ["O", 0.7746, 0.2741, 0.9195], ["O", 0.9904, 0.8348, 0.811], ["O", 0.6214, 0.83, 0.6621], ["O", 0.5358, 0.0067, 0.6594], ["O", 0.0083, 0.3096, 0.7668], ["Zr", 0.1074, 0.1948, 0.8881], ["P", 0.0682, 0.9469, 0.7875], ["O", 0.5031, 0.1649, 0.7094], ["O", 0.9237, 0.1151, 0.9068], ["O", 0.838, 0.5224, 0.9192], ["O", 0.2172, 0.0492, 0.7985], ["O", 0.7047, 0.9033, 0.8089], ["P", 0.3232, 0.794, 0.7527], ["O", 0.6422, 0.6359, 0.7122], ["O", 0.9479, 0.4485, 0.9584], ["O", 0.4486, 0.7211, 0.8038], ["O", 0.3985, 0.322, 0.7004], ["O", 0.3758, 0.6941, 0.7454], ["P", 0.1003, 0.3616, 0.8334], ["Zr", 0.8718, 0.1165, 0.7886], ["O", 0.1055, 0.0765, 0.8557], ["Zr", 0.2008, 0.629, 0.6892], ["Zr", 0.6316, 0.1197, 0.7425], ["O", 0.1527, 0.8031, 0.6719], ["P", 0.3858, 0.1723, 0.6948], ["O", 0.3682, 0.1468, 0.6617], ["O", 0.4906, 0.9924, 0.9599], ["O", 0.3142, 0.1547, 0.964], ["O", 0.952, 0.0301, 0.6676], ["O", 0.3573, 0.5194, 0.6999], ["O", 0.6885, 0.3658, 0.9606], ["P", 0.5807, 0.3713, 0.7795], ["O", 0.2561, 0.4119, 0.7509], ["O", 0.9509, 0.2608, 0.8237], ["O", 0.2094, 0.7679, 0.7283], ["O", 0.4414, 0.4196, 0.8467], ["O", 0.5062, 0.4221, 0.7587], ["O", 0.188, 0.819, 0.8501], ["O", 0.8169, 0.5512, 0.7098], ["O", 0.6732, 0.2727, 0.8424], ["O", 0.3632, 0.1323, 0.8647], ["P", 0.7793, 0.6609, 0.6986], ["O", 0.6695, 0.3424, 0.6613], ["O", 0.1975, 0.3137, 0.8199], ["O", 0.4727, 0.0297, 0.8285], ["O", 0.0976, 0.4743, 0.7216], ["O", 0.9015, 0.8055, 0.7088], ["Zr", 0.3622, 0.9554, 0.8698], ["O", 0.1768, 0.1113, 0.9191], ["Zr", 0.6399, 0.8444, 0.8606], ["Zr", 0.7562, 0.0727, 0.9273], ["O", 0.4206, 0.8028, 0.8575], ["O", 0.9822, 0.7716, 0.9048], ["O", 0.5006, 0.616, 0.8867], ["O", 0.4404, 0.9454, 0.7515], ["O", 0.229, 0.3219, 0.6624], ["Zr", 0.6597, 0.4512, 0.8418], ["O", 0.2445, 0.0705, 0.7097], ["O", 0.842, 0.608, 0.8517], ["O", 0.0773, 0.8875, 0.7574], ["O", 0.6236, 0.2813, 0.7621], ["O", 0.5895, 0.4468, 0.8867], ["Zr", 0.1065, 0.8696, 0.7127], ["O", 0.6236, 0.8853, 0.9041], ["O", 0.4066, 0.7949, 0.6903], ["O", 0.0565, 0.2315, 0.7186], ["O", 0.6475, 0.9805, 0.7043], ["P", 0.1061, 0.3587, 0.7401], ["Zr", 0.5681, 0.7038, 0.9315], ["P", 0.8706, 0.6783, 0.9267], ["O", 0.1062, 0.3605, 0.8673], ["P", 0.3649, 0.4166, 0.6786], ["O", 0.4802, 0.2862, 0.8052], ["Zr", 0.2826, 0.7199, 0.8243], ["P", 0.3576, 0.8647, 0.9466], ["O", 0.3244, 0.3642, 0.8965], ["Zr", 0.4651, 0.5647, 0.7412], ["P", 0.177, 0.1393, 0.9518]]}, "structure_after_r2scan": {"lattice_angstrom": [[9.567, 5.524, 0.0], [-9.567, 5.524, 0.0], [0.0, 0.0, 45.022]], "sites_fractional": [["Ga", 0.0072, 0.5079, 0.6256], ["Ga", 0.1601, 0.8356, 0.6271], ["Ga", 0.9902, 0.0045, 0.6278], ["Ga", 0.1736, 0.3398, 0.6229], ["Ga", 0.3265, 0.6607, 0.619], ["Ga", 0.3327, 0.166, 0.6222], ["Ga", 0.5003, 0.5004, 0.6183], ["Ga", 0.6603, 0.8337, 0.6214], ["Ga", 0.4995, 0.0027, 0.6196], ["Ga", 0.6662, 0.3351, 0.6221], ["Ga", 0.828, 0.6672, 0.6245], ["Ga", 0.8336, 0.1737, 0.6242], ["N", 0.1627, 0.6748, 0.6088], ["N", 0.3278, 0.9969, 0.6093], ["N", 0.1624, 0.1636, 0.6102], ["N", 0.3348, 0.4976, 0.6054], ["N", 0.4929, 0.8305, 0.6073], ["N", 0.499, 0.3312, 0.6077], ["N", 0.6663, 0.6702, 0.6081], ["N", 0.8278, 0.0036, 0.6096], ["N", 0.6686, 0.1705, 0.6077], ["N", 0.8369, 0.5053, 0.6099], ["N", 0.9944, 0.8383, 0.612], ["N", 0.005, 0.3394, 0.6103], ["Ga", 0.1646, 0.6681, 0.5658], ["Ga", 0.3312, 0.9983, 0.5658], ["Ga", 0.1652, 0.1654, 0.5664], ["Ga", 0.3328, 0.4989, 0.5636], ["Ga", 0.4992, 0.8327, 0.5645], ["Ga", 0.4999, 0.3321, 0.5648], ["Ga", 0.6677, 0.6677, 0.565], ["Ga", 0.8337, 0.0013, 0.5662], ["Ga", 0.6681, 0.1679, 0.5651], ["Ga", 0.8348, 0.5015, 0.5664], ["Ga", 0.9995, 0.8347, 0.5674], ["Ga", 0.001, 0.3348, 0.5664], ["N", 0.0, 0.5, 0.5513], ["N", 0.1667, 0.8333, 0.5513], ["N", 0.0, 0.0, 0.5513], ["N", 0.1667, 0.3333, 0.5513], ["N", 0.3333, 0.6667, 0.5513], ["N", 0.3333, 0.1667, 0.5513], ["N", 0.5, 0.5, 0.5513], ["N", 0.6667, 0.8333, 0.5513], ["N", 0.5, 0.0, 0.5513], ["N", 0.6667, 0.3333, 0.5513], ["N", 0.8333, 0.6667, 0.5513], ["N", 0.8333, 0.1667, 0.5513], ["Ga", 0.0, 0.5, 0.5078], ["Ga", 0.1667, 0.8333, 0.5078], ["Ga", 0.0, 0.0, 0.5078], ["Ga", 0.1667, 0.3333, 0.5078], ["Ga", 0.3333, 0.6667, 0.5078], ["Ga", 0.3333, 0.1667, 0.5078], ["Ga", 0.5, 0.5, 0.5078], ["Ga", 0.6667, 0.8333, 0.5078], ["Ga", 0.5, 0.0, 0.5078], ["Ga", 0.6667, 0.3333, 0.5078], ["Ga", 0.8333, 0.6667, 0.5078], ["Ga", 0.8333, 0.1667, 0.5078], ["N", 0.1667, 0.6667, 0.4936], ["N", 0.3333, 1.0, 0.4936], ["N", 0.1667, 0.1667, 0.4936], ["N", 0.3333, 0.5, 0.4936], ["N", 0.5, 0.8333, 0.4936], ["N", 0.5, 0.3333, 0.4936], ["N", 0.6667, 0.6667, 0.4936], ["N", 0.8333, 1.0, 0.4936], ["N", 0.6667, 0.1667, 0.4936], ["N", 0.8333, 0.5, 0.4936], ["N", 0.0, 0.8333, 0.4936], ["N", 1.0, 0.3333, 0.4936], ["Ga", 0.1667, 0.6667, 0.4501], ["Ga", 0.3333, 1.0, 0.4501], ["Ga", 0.1667, 0.1667, 0.4501], ["Ga", 0.3333, 0.5, 0.4501], ["Ga", 0.5, 0.8333, 0.4501], ["Ga", 0.5, 0.3333, 0.4501], ["Ga", 0.6667, 0.6667, 0.4501], ["Ga", 0.8333, 1.0, 0.4501], ["Ga", 0.6667, 0.1667, 0.4501], ["Ga", 0.8333, 0.5, 0.4501], ["Ga", 0.0, 0.8333, 0.4501], ["Ga", 1.0, 0.3333, 0.4501], ["N", 0.0, 0.5, 0.4359], ["N", 0.1667, 0.8333, 0.4359], ["N", 0.0, 0.0, 0.4359], ["N", 0.1667, 0.3333, 0.4359], ["N", 0.3333, 0.6667, 0.4359], ["N", 0.3333, 0.1667, 0.4359], ["N", 0.5, 0.5, 0.4359], ["N", 0.6667, 0.8333, 0.4359], ["N", 0.5, 0.0, 0.4359], ["N", 0.6667, 0.3333, 0.4359], ["N", 0.8333, 0.6667, 0.4359], ["N", 0.8333, 0.1667, 0.4359], ["Ga", 0.0, 0.5, 0.3925], ["Ga", 0.1667, 0.8333, 0.3925], ["Ga", 0.0, 0.0, 0.3925], ["Ga", 0.1667, 0.3333, 0.3925], ["Ga", 0.3333, 0.6667, 0.3925], ["Ga", 0.3333, 0.1667, 0.3925], ["Ga", 0.5, 0.5, 0.3925], ["Ga", 0.6667, 0.8333, 0.3925], ["Ga", 0.5, 0.0, 0.3925], ["Ga", 0.6667, 0.3333, 0.3925], ["Ga", 0.8333, 0.6667, 0.3925], ["Ga", 0.8333, 0.1667, 0.3925], ["N", 0.1667, 0.6667, 0.3782], ["N", 0.3333, 1.0, 0.3782], ["N", 0.1667, 0.1667, 0.3782], ["N", 0.3333, 0.5, 0.3782], ["N", 0.5, 0.8333, 0.3782], ["N", 0.5, 0.3333, 0.3782], ["N", 0.6667, 0.6667, 0.3782], ["N", 0.8333, 1.0, 0.3782], ["N", 0.6667, 0.1667, 0.3782], ["N", 0.8333, 0.5, 0.3782], ["N", 0.0, 0.8333, 0.3782], ["N", 1.0, 0.3333, 0.3782], ["H", 0.3333, 1.0, 0.3556], ["H", 0.1667, 0.1667, 0.3556], ["H", 0.3333, 0.5, 0.3556], ["H", 0.5, 0.8333, 0.3556], ["H", 0.6667, 0.6667, 0.3556], ["H", 0.6667, 0.1667, 0.3556], ["H", 0.8333, 0.5, 0.3556], ["H", 0.0, 0.8333, 0.3556], ["H", 1.0, 0.3333, 0.3556], ["Ga", 0.995, 0.492, 0.9989], ["Ga", 0.1719, 0.8344, 0.0003], ["Ga", 0.0039, 0.0003, 0.0037], ["Ga", 0.1682, 0.3272, 0.9998], ["Ga", 0.338, 0.6687, 0.9983], ["Ga", 0.3355, 0.1661, 0.0033], ["Ga", 0.5012, 0.5028, 0.9987], ["Ga", 0.6736, 0.8378, 0.9987], ["Ga", 0.5049, 0.0014, 0.0012], ["Ga", 0.6694, 0.3357, 0.001], ["Ga", 0.842, 0.6692, 0.9993], ["Ga", 0.8376, 0.1643, 0.0025], ["N", 0.1659, 0.6612, 0.0122], ["N", 0.3381, 0.9998, 0.0153], ["N", 0.1704, 0.1677, 0.0172], ["N", 0.332, 0.5004, 0.013], ["N", 0.5035, 0.8326, 0.014], ["N", 0.5032, 0.3371, 0.0138], ["N", 0.6736, 0.6688, 0.0127], ["N", 0.8361, 0.9966, 0.0161], ["N", 0.669, 0.1684, 0.0145], ["N", 0.8364, 0.5017, 0.0145], ["N", 0.0063, 0.8324, 0.0148], ["N", 0.0051, 0.3334, 0.0143], ["Ga", 0.1665, 0.6652, 0.0566], ["Ga", 0.3338, 0.9997, 0.0582], ["Ga", 0.1669, 0.1674, 0.0591], ["Ga", 0.3327, 0.5001, 0.0569], ["Ga", 0.5006, 0.8328, 0.0574], ["Ga", 0.5007, 0.3348, 0.0575], ["Ga", 0.6681, 0.6674, 0.0567], ["Ga", 0.8329, 0.9987, 0.0585], ["Ga", 0.6665, 0.1668, 0.0579], ["Ga", 0.8342, 0.5009, 0.0576], ["Ga", 0.0007, 0.8327, 0.0579], ["Ga", 0.0016, 0.334, 0.0576], ["N", 0.0, 0.5, 0.0719], ["N", 0.1667, 0.8333, 0.0719], ["N", 0.0, 0.0, 0.0719], ["N", 0.1667, 0.3333, 0.0719], ["N", 0.3333, 0.6667, 0.0719], ["N", 0.3333, 0.1667, 0.0719], ["N", 0.5, 0.5, 0.0719], ["N", 0.6667, 0.8333, 0.0719], ["N", 0.5, 0.0, 0.0719], ["N", 0.6667, 0.3333, 0.0719], ["N", 0.8333, 0.6667, 0.0719], ["N", 0.8333, 0.1667, 0.0719], ["Ga", 0.0, 0.5, 0.1154], ["Ga", 0.1667, 0.8333, 0.1154], ["Ga", 0.0, 0.0, 0.1154], ["Ga", 0.1667, 0.3333, 0.1154], ["Ga", 0.3333, 0.6667, 0.1154], ["Ga", 0.3333, 0.1667, 0.1154], ["Ga", 0.5, 0.5, 0.1154], ["Ga", 0.6667, 0.8333, 0.1154], ["Ga", 0.5, 0.0, 0.1154], ["Ga", 0.6667, 0.3333, 0.1154], ["Ga", 0.8333, 0.6667, 0.1154], ["Ga", 0.8333, 0.1667, 0.1154], ["N", 0.1667, 0.6667, 0.1296], ["N", 0.3333, 1.0, 0.1296], ["N", 0.1667, 0.1667, 0.1296], ["N", 0.3333, 0.5, 0.1296], ["N", 0.5, 0.8333, 0.1296], ["N", 0.5, 0.3333, 0.1296], ["N", 0.6667, 0.6667, 0.1296], ["N", 0.8333, 1.0, 0.1296], ["N", 0.6667, 0.1667, 0.1296], ["N", 0.8333, 0.5, 0.1296], ["N", 0.0, 0.8333, 0.1296], ["N", 1.0, 0.3333, 0.1296], ["Ga", 0.1667, 0.6667, 0.1731], ["Ga", 0.3333, 1.0, 0.1731], ["Ga", 0.1667, 0.1667, 0.1731], ["Ga", 0.3333, 0.5, 0.1731], ["Ga", 0.5, 0.8333, 0.1731], ["Ga", 0.5, 0.3333, 0.1731], ["Ga", 0.6667, 0.6667, 0.1731], ["Ga", 0.8333, 1.0, 0.1731], ["Ga", 0.6667, 0.1667, 0.1731], ["Ga", 0.8333, 0.5, 0.1731], ["Ga", 0.0, 0.8333, 0.1731], ["Ga", 1.0, 0.3333, 0.1731], ["N", 0.0, 0.5, 0.1873], ["N", 0.1667, 0.8333, 0.1873], ["N", 0.0, 0.0, 0.1873], ["N", 0.1667, 0.3333, 0.1873], ["N", 0.3333, 0.6667, 0.1873], ["N", 0.3333, 0.1667, 0.1873], ["N", 0.5, 0.5, 0.1873], ["N", 0.6667, 0.8333, 0.1873], ["N", 0.5, 0.0, 0.1873], ["N", 0.6667, 0.3333, 0.1873], ["N", 0.8333, 0.6667, 0.1873], ["N", 0.8333, 0.1667, 0.1873], ["Ga", 0.0, 0.5, 0.2307], ["Ga", 0.1667, 0.8333, 0.2307], ["Ga", 0.0, 0.0, 0.2307], ["Ga", 0.1667, 0.3333, 0.2307], ["Ga", 0.3333, 0.6667, 0.2307], ["Ga", 0.3333, 0.1667, 0.2307], ["Ga", 0.5, 0.5, 0.2307], ["Ga", 0.6667, 0.8333, 0.2307], ["Ga", 0.5, 0.0, 0.2307], ["Ga", 0.6667, 0.3333, 0.2307], ["Ga", 0.8333, 0.6667, 0.2307], ["Ga", 0.8333, 0.1667, 0.2307], ["N", 0.1667, 0.6667, 0.245], ["N", 0.3333, 1.0, 0.245], ["N", 0.1667, 0.1667, 0.245], ["N", 0.3333, 0.5, 0.245], ["N", 0.5, 0.8333, 0.245], ["N", 0.5, 0.3333, 0.245], ["N", 0.6667, 0.6667, 0.245], ["N", 0.8333, 1.0, 0.245], ["N", 0.6667, 0.1667, 0.245], ["N", 0.8333, 0.5, 0.245], ["N", 0.0, 0.8333, 0.245], ["N", 1.0, 0.3333, 0.245], ["H", 0.3333, 1.0, 0.2676], ["H", 0.1667, 0.1667, 0.2676], ["H", 0.3333, 0.5, 0.2676], ["H", 0.5, 0.8333, 0.2676], ["H", 0.6667, 0.6667, 0.2676], ["H", 0.6667, 0.1667, 0.2676], ["H", 0.8333, 0.5, 0.2676], ["H", 0.0, 0.8333, 0.2676], ["H", 1.0, 0.3333, 0.2676], ["O", 0.7864, 0.2335, 0.7179], ["O", 0.6794, 0.4584, 0.8011], ["O", 0.7667, 0.0436, 0.7504], ["O", 0.2514, 0.5645, 0.6531], ["O", 0.9082, 0.6888, 0.9596], ["O", 0.7349, 0.6686, 0.922], ["Zr", 0.8266, 0.3824, 0.6889], ["P", 0.8086, 0.383, 0.9402], ["O", 0.0095, 0.5189, 0.6679], ["Zr", 0.8651, 0.0887, 0.6968], ["O", 0.7715, 0.6518, 0.6641], ["O", 0.1667, 0.2767, 0.9597], ["P", 0.6186, 0.0976, 0.8297], ["O", 0.9909, 0.0213, 0.7839], ["O", 0.3639, 0.7206, 0.9553], ["O", 0.1543, 0.4963, 0.8254], ["O", 0.6705, 0.0265, 0.8519], ["P", 0.4544, 0.4372, 0.8781], ["O", 0.804, 0.8277, 0.8637], ["Zr", 0.9618, 0.8006, 0.856], ["O", 0.4825, 0.4789, 0.6589], ["O", 0.5666, 0.6619, 0.827], ["O", 0.2203, 0.7355, 0.7788], ["P", 0.5819, 0.7488, 0.7994], ["O", 0.5925, 0.6869, 0.77], ["Zr", 0.2914, 0.1738, 0.8313], ["O", 0.2233, 0.8425, 0.9605], ["O", 0.833, 0.1375, 0.9638], ["O", 0.8545, 0.2098, 0.665], ["O", 0.6768, 0.1107, 0.7981], ["P", 0.5438, 0.8955, 0.6774], ["O", 0.4902, 0.5406, 0.9601], ["O", 0.0402, 0.0124, 0.9639], ["O", 0.677, 0.8528, 0.9579], ["O", 0.3521, 0.8731, 0.9136], ["O", 0.77, 0.2593, 0.92], ["O", 0.9715, 0.8113, 0.8095], ["O", 0.6215, 0.8295, 0.6618], ["O", 0.5417, 0.0108, 0.6592], ["O", 0.0029, 0.2901, 0.7675], ["Zr", 0.0896, 0.173, 0.8845], ["P", 0.0571, 0.9274, 0.787], ["O", 0.4974, 0.1593, 0.7104], ["O", 0.9053, 0.0851, 0.9041], ["O", 0.8386, 0.5105, 0.9189], ["O", 0.2035, 0.0209, 0.8004], ["O", 0.7111, 0.8907, 0.8064], ["P", 0.3027, 0.7741, 0.7497], ["O", 0.6279, 0.6146, 0.7113], ["O", 0.9425, 0.4345, 0.9589], ["O", 0.4479, 0.7586, 0.7976], ["O", 0.3905, 0.3152, 0.7015], ["O", 0.3485, 0.6697, 0.7397], ["P", 0.082, 0.3447, 0.8372], ["Zr", 0.8634, 0.0987, 0.7884], ["O", 0.0908, 0.0315, 0.8573], ["Zr", 0.2108, 0.6021, 0.6922], ["Zr", 0.6212, 0.1031, 0.7428], ["O", 0.1319, 0.8271, 0.6685], ["P", 0.3791, 0.164, 0.6955], ["O", 0.3698, 0.1483, 0.6621], ["O", 0.4912, 0.9837, 0.9591], ["O", 0.3081, 0.1542, 0.963], ["O", 0.9474, 0.0185, 0.6673], ["O", 0.3456, 0.507, 0.6993], ["O", 0.6842, 0.3561, 0.9601], ["P", 0.5682, 0.3468, 0.7808], ["O", 0.2491, 0.3894, 0.7507], ["O", 0.9407, 0.2492, 0.8232], ["O", 0.1931, 0.7522, 0.7242], ["O", 0.4586, 0.4044, 0.8442], ["O", 0.5084, 0.412, 0.7596], ["O", 0.1793, 0.8005, 0.8482], ["O", 0.8164, 0.5474, 0.7095], ["O", 0.6666, 0.2437, 0.8427], ["O", 0.3588, 0.1109, 0.865], ["P", 0.77, 0.65, 0.6981], ["O", 0.6804, 0.3404, 0.662], ["O", 0.177, 0.2794, 0.8316], ["O", 0.4594, 0.0074, 0.8283], ["O", 0.0835, 0.4429, 0.7214], ["O", 0.883, 0.7975, 0.7087], ["Zr", 0.3507, 0.9292, 0.8698], ["O", 0.1676, 0.1165, 0.9186], ["Zr", 0.6233, 0.8195, 0.8603], ["Zr", 0.7478, 0.0524, 0.9277], ["O", 0.4035, 0.7777, 0.8558], ["O", 0.9805, 0.7614, 0.9046], ["O", 0.4963, 0.5926, 0.8856], ["O", 0.4224, 0.9244, 0.7496], ["O", 0.2197, 0.309, 0.6625], ["Zr", 0.6709, 0.4278, 0.8465], ["O", 0.2383, 0.0626, 0.71], ["O", 0.8463, 0.5907, 0.8532], ["O", 0.0676, 0.8752, 0.7565], ["O", 0.6293, 0.2747, 0.7625], ["O", 0.5755, 0.4169, 0.8888], ["Zr", 0.0919, 0.8607, 0.7096], ["O", 0.6071, 0.8631, 0.9038], ["O", 0.3953, 0.79, 0.6855], ["O", 0.0473, 0.2039, 0.7196], ["O", 0.6343, 0.9665, 0.7049], ["P", 0.0972, 0.3323, 0.7405], ["Zr", 0.5658, 0.6864, 0.9307], ["P", 0.8701, 0.6663, 0.9264], ["O", 0.0649, 0.3425, 0.8709], ["P", 0.3559, 0.403, 0.6782], ["O", 0.4503, 0.2415, 0.8007], ["Zr", 0.2682, 0.7052, 0.8218], ["P", 0.3553, 0.8549, 0.9468], ["O", 0.3083, 0.3413, 0.889], ["Zr", 0.4576, 0.5423, 0.7407], ["P", 0.171, 0.142, 0.9514]]}, "definitions": "The barrier for holes is the channel's valence edge less the insulator's, and that for electrons is the insulator's conduction edge less the channel's. By our own rule, the glass's valence edge passes over one filled level for every 20 anions, which in oxides usually puts it 0.2 to 0.7 eV under the highest, and with nitrogen can put it further. Its conduction edge passes over up to as many empty levels that are spread over fewer than ten atoms.", "run_times": ["r²SCAN and HSE06 on the channel's crystal (4 atoms): 11 s on 16 vCPUs (Intel Xeon).", "melt, quench and vibrations of the glass with PET-MAD, 6 runs (104 atoms): 822 to 900 s each on 4 vCPUs (Intel Xeon).", "r²SCAN relaxation of the glass in the DFT code, 6 runs (104 atoms): 122 to 902 s each on 16 vCPUs (AMD EPYC, Intel Xeon).", "levels of the glass in the DFT code, once with HSE06 and twice with dielectric-dependent PBE0, 6 runs (104 atoms): 188 to 591 s each on 16 vCPUs (AMD EPYC, Intel Xeon).", "melt and quench of the insulator on the channel with PET-MAD, 10 runs (281 atoms): 663 to 1,721 s each on 16 vCPUs (AMD EPYC, Intel Xeon).", "r²SCAN relaxation of the stack in the DFT code, 10 runs (371 atoms): 342 to 824 s each on 16 vCPUs (AMD EPYC, Intel Xeon)."]}